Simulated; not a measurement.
{"defect": "interstitial H", "place": "1.1 Å from the electrode's outer plane at interface 1", "stack": "amorphous Al₂O₃ between Pt(111) electrodes", "series": ["Interstitial H, in a stack of amorphous Al₂O₃ between Pt(111) electrodes, by its depth", "Interstitials at interface 1, in a stack of amorphous Al₂O₃ between Pt(111) electrodes, by the element", "Interstitial H at the interface, for amorphous Al₂O₃ between electrodes, by the electrode"], "model": "The clean cell has 220 atoms and an area of 101 Å², with sides of 10.0 and 10.0 Å. It repeats the electrode and the oxide with no vacuum, so it's a shorted capacitor with two interfaces, whose outer planes of metal are 18.4 Å apart. The electrode is 5 atomic planes of fcc Pt(111). It has r²SCAN's lattice. The oxide has its exact formula, with no further oxygen for the electrode. So thin a glass lies partly in layers along the electrodes. In r²SCAN this glass's bands lie about 0.5 eV lower in its middle than near its faces, which a charged defect feels, and which the given edges average out. The learned potential PET-MAD melted the oxide and cooled it over 19 ps to its bulk's density, with springs that kept the electrode whole and the layers from mixing. r²SCAN took the lowest of 3 such stacks, tried 14 local disturbances on it (none of the last round lowered it by over 0.06 eV), and relaxed its atoms and period. It is one model, and a real interface has many structures. A barrier comes from a straight line through the oxide's inner potentials, extended towards the metal, though in a glass they can bend. ", "method": "Plane-wave PAW DFT, with waves that fade out about a cutoff of 510 eV and end at 561, a shifted 2×2×1 k-mesh and 0.2 eV of Gaussian smearing, extrapolated to none. The meta-GGA r²SCAN relaxed all the atoms. The screened hybrid HSE06, the meta-GGA LAK and the GGA PBEsol are single points on its structures. Each functional's last run had a search for lower electronic states, and a free spin unless a note says otherwise. A hybrid gives the oxide the widest gap of these, and is the least suited to the metal. The learned potential PET-MAD tried it in 14 voids of this region, and relaxed 25 more starts around the best. r²SCAN relaxed 5 of the resulting forms. Before r²SCAN's lowest form was chosen, another learned potential relaxed 64 distortions of the best so far, and r²SCAN relaxed 3 of the new forms that it gave. The lattice is the clean stack's. Every formation energy includes r²SCAN's step to a 4×4×1 mesh, which is +0.00 eV. The oxide's band edges are its bulk's in the same functional, lined up by the potential at its inner atoms. A glass's lie in the tails of its bands. The cell is neutral, so any charge on the defect comes from the electrodes, whose Fermi level sets it. Every value is for this cell's 9.9 × 10¹³ defects per cm², with no correction to a lone defect. Inside the oxide that density favours smaller charges, lowers a positive defect's levels and raises a negative one's. No value has vibrations or temperature.", "known_errors": "Against 10 measured barriers for electrons, in stacks with stoichiometric interfaces, HSE06 was 1.34 eV off on average (42% of their size), mostly too low. That failed our check, as it did no better between like cases than predicting no change. Against 8 measured barriers for electrons, in stacks with oxidised interfaces, HSE06 was 0.80 eV off on average (25% of their size), mostly too low. That failed our check, as it did no better between like cases than predicting no change. A defect's shift of the barrier had the measured sign in 9 of 9 cases in HSE06, as a median over sites, though 7 of those medians were under 0.1 eV. No formation energy or size of a shift was checked. Where this model's barriers differ from a real gate's, a defect inside the oxide can take another charge there, and its energy differs by about its charge times that. In r²SCAN, doubling the cell's area (at one k-point) lowered the formation energies of charged defects inside the oxide by 0.07 to 0.21 eV in HfO₂ (four cases, averaging 3.5% of their mean size) and by 0.4 to 0.5 eV in SiO₂ (three, 23%). It moved two in amorphous Al₂O₃ by −0.1 and +0.7 eV, the second of which had rebuilt the small cell's glass, and two at an interface by up to 0.06 eV. A harder search, from other random starts, agreed within 0.02 eV in 22 of 23 sampled cases, and lowered one O vacancy in a glass by 1.4 eV (23%). Both used only PET-MAD. Further starts from another learned potential lowered 5 of 50 cases by over 0.1 eV, by a median of 0.4 eV (19%) and up to 4.8, and the method says whether this case had those. No search annealed, so a lower form can still be missed, above all in a glass.", "notes": ["With a free spin HSE06 makes a false magnet of this electrode (0.50 μB on its average atom), so its values here have no spin.", "With a free spin LAK makes a false magnet of this electrode (0.47 μB on its average atom), so its values here have no spin."], "conventions": "A formation energy exchanges atoms with H₂ molecules. Edges and peaks count from the Fermi level, and the near atoms' places from the defect, with z rising through the oxide from interface 1 to 2. The barrier runs from the Fermi level to the oxide's conduction edge. The bands' shift fades towards a far electrode because the two are shorted. The barrier's shift follows that of the bands back to the nearer interface, and a positive one raises the electrode's effective work function. A peak is one in the density of Kohn–Sham states on the oxide's atoms near the defect, between −5 and +2.8 eV, and isn't a charge transition level. An orbital of both spins that lay wholly on those atoms would count as two states.", "formation_energy_eV": {"HSE06": -0.49, "LAK": -0.27, "r²SCAN": -0.41, "PBEsol": -0.57}, "electron_barrier_of_the_clean_interface_eV": {"HSE06": 3.08, "LAK": 2.68, "r²SCAN": 2.67, "PBEsol": 2.15}, "shift_of_that_barrier_eV": {"HSE06": 0.0, "LAK": -0.01, "r²SCAN": -0.01, "PBEsol": -0.01}, "agreement_of_the_functionals": {"formation_energy": "the same sign in all, with a spread of 0.30 eV, or 69% of its mean size", "shift_of_the_barrier": "within 0.02 eV of zero in all, with a spread of 0.01 eV"}, "relaxed_structure": {"r²SCAN": {"bonds_angstrom": {"H221": {"Pt61": 1.73, "Pt65": 1.75}}, "largest_move_of_a_host_atom_angstrom": {"within 5 Å": 0.07, "beyond": 0.04}, "near_atoms_angstrom": {"H221": [0.0, 0.0, 0.0], "Pt61": [-1.36, -0.35, -1.01], "Pt65": [1.31, 0.39, -1.1], "Al76": [-1.92, -1.51, 1.06], "Pt62": [-0.64, 2.36, -1.16], "O153": [-0.28, 1.62, 2.15], "Pt64": [0.58, -2.35, -1.29], "O144": [-0.77, -1.32, 2.38], "Al152": [-0.86, 0.27, 3.14], "O92": [1.54, -0.7, 3.03], "O134": [2.97, -1.57, 1.09], "Pt48": [-0.14, 0.71, -3.46], "Al149": [-1.58, 2.82, 1.8], "O151": [-3.01, 1.77, 1.25], "O129": [-1.77, -3.22, 0.77], "Pt68": [3.29, -1.55, -0.97], "Pt73": [-3.32, 1.69, -0.85]}}}, "other_minima_without_the_electronic_search": {"r²SCAN": [{"eV_higher": 0.05, "bonded_to": "three Pt"}, {"eV_higher": 0.11, "bonded_to": "two Pt"}, {"eV_higher": 0.16, "bonded_to": "one O"}]}, "electrons": {"HSE06": {"oxide_edges_nearest_the_defect_in_the_clean_stack_eV": {"valence": -2.36, "conduction": 3.08}, "those_edges_as_the_layer_of_defects_shifts_them_eV": {"valence": -2.36, "conduction": 3.08}, "peaks_that_it_adds_in_that_gap": "none found", "bader_electrons_gained_by_the_electrode": -0.01, "bader_charges": {"H221": 0.01, "Pt61": -0.49, "Pt65": -0.04}, "their_changes_from_the_clean_stack": {"Pt61": 0.04, "Pt65": 0.0}, "shift_of_the_oxide's_bands_eV_by_distance_from_that_interface": {"4 Å": 0.0, "7 Å": 0.0, "9 Å": 0.0, "12 Å": 0.0, "15 Å": 0.0}}, "LAK": {"oxide_edges_nearest_the_defect_in_the_clean_stack_eV": {"valence": -1.8, "conduction": 2.68}, "those_edges_as_the_layer_of_defects_shifts_them_eV": {"valence": -1.8, "conduction": 2.68}, "peaks_that_it_adds_in_that_gap": "none found", "bader_electrons_gained_by_the_electrode": -0.05, "bader_charges": {"H221": -0.03, "Pt61": -0.51, "Pt65": -0.03}, "their_changes_from_the_clean_stack": {"Pt61": 0.05, "Pt65": 0.02}, "shift_of_the_oxide's_bands_eV_by_distance_from_that_interface": {"4 Å": 0.0, "7 Å": -0.01, "9 Å": 0.0, "12 Å": 0.0, "15 Å": 0.0}}, "r²SCAN": {"oxide_edges_nearest_the_defect_in_the_clean_stack_eV": {"valence": -1.71, "conduction": 2.67}, "those_edges_as_the_layer_of_defects_shifts_them_eV": {"valence": -1.71, "conduction": 2.66}, "peaks_that_it_adds_in_that_gap": "none found", "bader_electrons_gained_by_the_electrode": -0.03, "bader_charges": {"H221": -0.01, "Pt61": -0.5, "Pt65": -0.04}, "their_changes_from_the_clean_stack": {"Pt61": 0.05, "Pt65": 0.01}, "spin_on_the_near_atoms_muB": 0.0, "shift_of_the_oxide's_bands_eV_by_distance_from_that_interface": {"4 Å": -0.01, "7 Å": -0.01, "9 Å": 0.0, "12 Å": 0.0, "15 Å": 0.0}}, "PBEsol": {"oxide_edges_nearest_the_defect_in_the_clean_stack_eV": {"valence": -1.46, "conduction": 2.15}, "those_edges_as_the_layer_of_defects_shifts_them_eV": {"valence": -1.47, "conduction": 2.15}, "peaks_that_it_adds_in_that_gap": "none found", "bader_electrons_gained_by_the_electrode": 0.0, "bader_charges": {"H221": 0.02, "Pt61": -0.5, "Pt65": -0.05}, "their_changes_from_the_clean_stack": {"Pt61": 0.03, "Pt65": -0.01}, "spin_on_the_near_atoms_muB": 0.0, "shift_of_the_oxide's_bands_eV_by_distance_from_that_interface": {"4 Å": -0.01, "7 Å": -0.01, "9 Å": 0.0, "12 Å": 0.0, "15 Å": 0.0}}}, "run_times": ["survey of an interstitial's places with the learned potential PET-MAD (221 atoms): 131 s on 16 vCPUs (AMD EPYC).", "search of the defect's forms with the learned potential PET-MAD (221 atoms): 248 s on 16 vCPUs (AMD EPYC).", "relaxation with r²SCAN, 9 runs (220 to 221 atoms): 62 to 358 s each on 16 vCPUs (AMD EPYC).", "single point with r²SCAN, 2 runs (220 to 221 atoms): 765 to 952 s each on 16 vCPUs (AMD EPYC).", "relaxations with a learned potential, and not DFT (221 atoms): 13 s on one shared H100.", "single point with r²SCAN, 2 runs (220 to 221 atoms): 96 to 112 s each on 32 vCPUs (AMD EPYC).", "single point with HSE06, 3 runs (220 to 221 atoms): 47 to 254 s each on one H200.", "single point with LAK, 3 runs (220 to 221 atoms): 263 to 2,318 s each on 16 vCPUs (AMD EPYC).", "single point with PBEsol, 2 runs (220 to 221 atoms): 313 to 435 s each on 16 vCPUs (AMD EPYC)."]}